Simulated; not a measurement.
{"fragment": "BH", "formula": "BH", "face": "Ir(211)", "about": "Part of a network of reactions for the thermal atomic layer deposition of Ir on itself. The slab was cut from the crystal at rev-vdW-DF2's lattice (a = 3.859 Å), and is 8.5 Å thick, with its lowest 50% of atoms held. It has (111) terraces three atoms wide, between (100) steps. In rev-vdW-DF2's tests of this slab with Cl, CO and an adatom, a finer k-mesh than the energies' moved an energy of adsorption by up to 0.008 eV (0.4%), a wider cell (where the site was the same) by 0.009 eV (0.5%), and more held layers by 0.02 eV (1.2%), where the percentages are of those energies' mean size.", "method": "Plane-wave PAW DFT. rev-vdW-DF2 made the structures and vibrations, from starts that learned potentials proposed, and r²SCAN+rVV10, optB88-vdW and RPBE are single points on those structures. optB88-vdW is close kin to rev-vdW-DF2, so their agreement shows little, and RPBE has no dispersion, so it binds large fragments too weakly. A star marks what is adsorbed. Each fragment is alone in its cell on a clean face, where a film that grows is crowded and rough. Energies are electronic, with no zero-point energy unless they say so. The slab is Ir72, with its lowest 36 atoms held, in a cell of 1.09 nm² by 25 Å, with a dipole correction. Its k-mesh is 2×2 shifted for structures and 3×3 shifted for energies, which are extrapolated from a Gaussian smearing of 0.2 eV. Each energy had a search for lower electronic states. rev-vdW-DF2's also tested for a magnet, and the other methods have spin only where it found one. Free molecules and solids were relaxed in rev-vdW-DF2 too, in cells and meshes of their own, and each method has one cutoff for them and the slab. Atoms count as bonded within 1.22 times the sum of their covalent radii plus 0.1 Å, and hollows of different stacking aren't told apart. Wavenumbers are with the slab held still, so by the reduced mass the stretch of a bond to one of its atoms is too low, by up to about half where that atom is much the lighter.", "search": "The learned potential PET-MAD relaxed 32 starts, which were made by docking it at random sites. It then tried 16 changes to the lowest. Another learned potential relaxed 48 more starts. DFT relaxed 3 of the proposed structures.", "known_errors": ["Against 9 binding energies of H, O and small molecules on Ru, Rh and Ir, derived from measurements, the mean absolute error was 0.33 eV (29% of the mean size) in rev-vdW-DF2, 0.49 (43%) in r²SCAN+rVV10, 0.33 (29%) in optB88-vdW and 0.29 (25%) in RPBE. In rev-vdW-DF2, all of them were too strong. RPBE's error is mostly that of NH₃ and two alkanes, which it binds too weakly or not at all. In rev-vdW-DF2, 7 differences between them of over 0.2 eV (0.61 on average) were 25% off, and 100% had the right sign. So rev-vdW-DF2 missed our pass mark (0.2 eV and 25%, with differences under 50% off and 85% right in sign). Trends between faces are barely tested. No measured case had a halogen, a precursor or a large ligand, or was on Mo or a compound.", "A random 75 early fragments were searched again, about three times as hard and from another seed. In rev-vdW-DF2 that found a state over 0.1 eV lower (3% of a mean formation energy) in 6 of them, by at most 0.8 eV. The larger ones among them had had about 50 to 65 starts on PET-MAD, where later ones have 112."], "first_starts_that_became_something_else_on_PET-MAD": {"B* + H*": 1}, "formation_energy_eV": {"reaction": "BH3(g) → BH* + H2(g)", "rev-vdW-DF2": -2.54, "r²SCAN+rVV10": -2.78, "optB88-vdW": -2.33, "RPBE": -2.18, "range": "0.60 eV, 24% of their mean size (0.45 eV without RPBE)", "signs": "agree"}, "in_rev-vdW-DF2": {"bonded": "B to 4 Ir", "bonds_to_the_slab_Å": {"B1–Ir(s)": [2.22, 2.22, 2.24, 2.24]}, "own_bonds_Å": {"B1–H2": 1.21}, "bader_charge_e": 0.16, "bader_charges_e": {"B1": 0.69, "H2": -0.54}, "work_function_eV": {"clean": 5.53, "with_it": 5.55}, "d_band_centre_of_the_bonded_atoms_when_clean_eV": -2.06, "largest_move_of_a_slab_atom_Å": 0.05, "wavenumbers_cm-1": "325 343 449 606 615 2445", "poses_and_their_eV_above_it_on_the_structures_mesh": [["B to 4 Ir", 0.0], ["B to 3 Ir", 0.47], ["B to 3 Ir", 0.52]], "structure_Å": "B1 0.00 0.00 0.35; H2 0.34 0.42 1.44; Ir(s) -0.70 1.30 -1.30; Ir(s) 1.41 -0.42 -1.30; Ir(s) -2.16 -0.49 0.01; Ir(s) -0.05 -2.21 0.01"}, "run_times": ["a search for a fragment's poses with the learned potential PET-MAD (74 atoms): 91 s on 16 vCPUs (AMD EPYC).", "relaxations with a learned potential, and not DFT (74 atoms): 7 s on one shared H100.", "rev-vdW-DF2 relaxation of a slab, 4 runs (72 to 74 atoms): 37 to 235 s each on 16 vCPUs (AMD EPYC, Intel Xeon).", "rev-vdW-DF2 single point on a slab, with a search for lower electronic states, 3 runs (72 to 74 atoms): 23 to 985 s each on 16 vCPUs (AMD EPYC, Intel Xeon).", "r²SCAN+rVV10 single point on a slab, with a search for lower electronic states, 2 runs (72 to 74 atoms): 120 to 233 s each on 16 vCPUs (AMD EPYC, Intel Xeon).", "optB88-vdW single point on a slab, with a search for lower electronic states, 2 runs (72 to 74 atoms): 48 to 51 s each on 16 vCPUs (AMD EPYC).", "RPBE single point on a slab, with a search for lower electronic states, 2 runs (72 to 74 atoms): 37 to 52 s each on 16 vCPUs (AMD EPYC).", "rev-vdW-DF2 force constants of an adsorbate by finite differences in the DFT code (74 atoms): 281 s on 16 vCPUs (AMD EPYC)."]}